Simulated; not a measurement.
{"formula": "Ca3Ir4Sn13", "space_group": "Pm-3n", "property": "relaxed structure and formation energy", "method": {"name": "r²SCAN", "program": "dft", "known_error": "On alloys and other crystals with few anions or none in our tests, it missed measured formation enthalpies by 0.05 eV per atom and volumes by 1.5% on average. Its competing phases and elements may have used any of our builds. Put on one zero, their energies agreed within 0.13 meV per atom in nine of ten, but about one magnetic run in fifty ended in another state."}, "notes": ["A learned potential took the relaxation's first steps, and DFT finished it. No distortion of lower symmetry was looked for, except any that an order of spins or orbitals brings, so the crystal may be unstable against one.", "The values with spin–orbit coupling rest on a further run, with no atom moved. All the others leave it out.", "The hull is built from a list of measured and predicted phases of these elements, in the same method. Most of those were relaxed by a learned potential and then loosely by DFT, which in a few left the potential's cell as it was.", "In our tests the cohesive energies of 22 transition metals missed by 0.4 eV per atom on average, and a compound carries its elements' errors in proportion.", "The states at the Fermi level are averaged over about 0.1 eV.", "A label such as Sn1 counts that element's sites, in the structure's order.", "The formation energy is relative to fcc Ca, fcc Ir and grey Sn.", "Our list of phases has no other structure of this formula, so none was compared.", "r²SCAN puts grey tin, the reference for Sn, about 0.1 eV per atom too far below white tin, the metal (against the real difference in Mehl et al., arXiv:2010.07168). So a metal's formation energy can be about 0.1 eV too high for each Sn atom, as our fit to measured intermetallics also finds, with a wide scatter. That changes its energy above the hull only where elemental Sn is a competing phase."], "structure": {"cell": {"a": 9.764}, "sites": [["Ca", "6c", 0.25, 0, 0.5], ["Ir", "8e", 0.25, 0.25, 0.25], ["Sn", "2a", 0, 0, 0], ["Sn", "24k", 0, 0.1523, 0.3034]], "relaxed_in": "r²SCAN", "before_relaxation": {"source": "a calculated one from the Materials Project", "space_group": "Pm-3n", "cell": {"a": 9.773}, "sites": [["Ca", "6c", 0.25, 0, 0.5], ["Ir", "8e", 0.25, 0.25, 0.25], ["Sn", "2a", 0, 0, 0], ["Sn", "24k", 0, 0.1521, 0.3032]]}}, "values": {"formation_energy_eV_per_atom": -0.439, "energy_above_hull_meV_per_atom": 0, "cohesive_energy_eV_per_atom": 4.3, "band_gap_eV": 0.0, "states_at_fermi_level_per_eV_per_atom": 0.49, "unenhanced_sommerfeld_coefficient_mJ_per_K2_per_mol_of_atoms": 1.15, "density_g_per_cm3": 8.68, "volume_Å3_per_atom": 23.27, "magnetic_order": "none", "formation_energy_with_spin_orbit_eV_per_atom": -0.43, "band_gap_with_spin_orbit_eV": 0.0, "states_at_fermi_level_with_spin_orbit_per_eV_per_atom": 0.49, "dimensions_of_bonding": 3, "is_polar": false, "nearest_neighbours_Å": {"Ir–Sn": 2.67, "Sn–Sn": 2.97, "Ca–Sn": 3.43}, "neighbours": {"Ca": "12 Sn (4 at 3.43 and 8 at 3.44 Å) and 4 Ir at 3.45 Å", "Ir": "6 Sn at 2.67 Å and 3 Ca at 3.45 Å", "Sn1": "12 Sn at 3.31 Å [icosahedron]", "Sn2": "2 Ir at 2.67 Å (132° apart), 4 Sn (1 at 2.97, 1 at 3.31 and 2 at 3.32 Å) and 3 Ca (1 at 3.43 and 2 at 3.44 Å)"}, "lowest_mixture_of_other_formulas": [{"formula": "CaIr2Sn4", "space_group": "Pnma", "share_of_atoms": 0.7, "formation_energy_eV_per_atom": -0.505, "structure_is_from": "Alexandria"}, {"formula": "CaSn2", "space_group": "R-3m", "share_of_atoms": 0.15, "formation_energy_eV_per_atom": -0.548, "structure_is_by_analogy": true}, {"formula": "Sn", "share_of_atoms": 0.15}], "energy_above_that_mixture_meV_per_atom": -3}, "measured": ["Measured: band gap 0 eV (cP40, a metal, no gap)."], "notes_on_the_results": {"notes": ["The relaxed crystal is itself among the listed phases, one from the Materials Project, and the Materials Project or the COD lists a sample in its space group.", "No moments survive from a start with parallel spins."]}, "run_times": {"relaxation_and_ground_state": ["The learned potential PET-MAD, first guess at the structure, which DFT may not use (40 atoms): 15 s on 4 vCPUs (AMD EPYC).", "r²SCAN single point, 3 runs (40 atoms): from 13 s (3×3×3 k-mesh, spin-polarised) to 22 s (54 k-points, spin-polarised, light settings) on 16 vCPUs (AMD EPYC), summing to 50 s.", "r²SCAN relaxation, 2 runs (40 atoms): 30 s (54 k-points, 5 steps) and 32 s (5×5×5 k-mesh, 2 steps) on 16 vCPUs.", "r²SCAN single point with band energies, 2 runs (40 atoms, 54 k-points, bands at 19 k-points): 28 to 29 s each on 16 vCPUs (AMD EPYC).", "r²SCAN single point with density of states (40 atoms, 3×3×3 k-mesh, 6×6×6 k-mesh for the density of states): 24 s on 16 vCPUs (AMD EPYC).", "r²SCAN+SOC single point with density of states (40 atoms, 3×3×3 k-mesh, 6×6×6 k-mesh for the density of states): 90 s on 16 vCPUs (AMD EPYC).", "Together these used 76 vCPU-minutes."]}}